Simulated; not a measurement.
{"formula": "MgTeO4", "space_group": "P2/c", "property": "point defect", "of": {"defect": "Al on Mg's site"}, "method": {"name": "HSE06 supercell at one k-point, with the atoms held where r²SCAN left them after a search in PBEsol, and corrected for its size", "program": "VASP 6.6.1, with our DFT code for the band gap and the permittivities, and pydefect 0.10.1 for the correction"}, "notes": ["Charges from +1 to −1 were calculated, in a supercell of 96 atoms whose images lie 10.9 Å apart. There, at one mean-value k-point, away from Γ, VASP relaxed ten defect structures with PBEsol, and then, with r²SCAN, the best at each charge that the defect held. A relaxation stops, often at its first step in the second functional, once it is predicted to gain under 4 meV more in the first or 8 meV in the second, and that gain is counted. One that runs out of steps may have up to 50 meV left. The size correction (after Kumagai and Oba) uses a static permittivity of 8.5 to 11.0 by axis.", "Only the nearest neighbours are listed, so longer bonds may be left out.", "The remaining notes are on the crystal's structure and ground state.", "The gap in r²SCAN is typically 20 to 30% too narrow, by our tests."], "caution": "Some of these results are doubtful; see the notes after them.", "structure": {"cell": {"a": 4.689, "b": 5.599, "c": 5.038, "beta": 93.11}, "sites": [["Mg", "2e", 0, 0.1525, 0.25], ["Te", "2f", 0.5, 0.6662, 0.25], ["O", "4g", 0.24, 0.1229, 0.5949], ["O", "4g", 0.2818, 0.395, 0.0665]], "relaxed_in": "r²SCAN", "starting_structure": "a calculated one from the Materials Project"}, "values": {"host_band_gap_eV": 3.62, "stable_charges": [1, 0], "further_charges_may_be_stable": true, "transition_levels": [{"charges": "+1/0", "above_valence_band_eV": null, "below_conduction_band_eV": null}]}, "ground_state": {"method": "r²SCAN", "program": "our DFT code", "energy_above_hull_meV_per_atom": 0, "magnetic_order": "none"}, "notes_on_the_results": {"notes": ["VASP then ran HSE06 on two of the defect's structures and on the perfect cell, with the atoms held. Those are the states that were stable in r²SCAN or might become so, and the hybrid hasn't tested any other charge. The valence-band top is the perfect cell's highest level, moved by r²SCAN's step from its k-point to the true top, and the gap of 3.6 eV is HSE06's by our DFT code. These values leave out spin–orbit coupling, which hardly changes the ground state's gap.", "As the Fermi level rises through the gap, the defect's charge goes from +1 to 0. (+1/0) isn't settled: at a charge of 0, the study in r²SCAN, with self-interaction taken out, traps its electron, and the hybrid binds it less than that study does, and by under 0.6 eV if at all, on a structure from that study. It isn't known whether the defect can turn negative.", "Counting from the valence-band top, the study from r²SCAN's energies, in the same gap, has (+1/0) at 3.06 eV. That study's energy at a charge of 0 isn't plain r²SCAN's, whose self-interaction tends to spread a carrier. The trapped electron's energy is taken from its orbital, as calculated in the same structure without that carrier. Not all of that study's levels are settled.", "At a charge of +1, it has 6 O at 1.90 to 2.07 Å, where Mg had 6 O at 2.02 to 2.14 Å.", "With self-interaction taken out, the study in r²SCAN traps an electron 0.55 eV from the conduction-band bottom, at a charge of 0. Methods can differ by half an eV or more on such a carrier, even on one structure.", "At a charge of −1 the extra electrons spread widely from each of the search's usual starting structures that settled in PBEsol, whose conduction band lies too low. So four distorted starting structures were relaxed again at a k-point where that band lies 0.35 eV higher. None gave a settled structure with those electrons localised in the gap. A DX centre isn't ruled out.", "These further numbers aren't settled. A state at a charge of 0 isn't counted, since a carrier is bound less than in r²SCAN with its self-interaction taken out. If it is counted, then by HSE06's own states, at +1 and 0, (+1/0) lies 0.05 eV below the conduction-band bottom.", "No starting structure put a second electron into the first one's distortion, so a state with two may lie lower than any here, which would deepen its level or add one.", "HSE06 often makes so wide a gap too narrow, by a few tenths of an eV or, in the widest, by over 2 eV, so levels may lie further from one edge or both than is given, and one just inside the true gap may be missed."], "on_the_method": {"known_error": "Twenty donors' levels were 0.13 eV from measured ones on average, but the eight deeper than 0.1 eV were 0.3 off and the worst 1.2."}}, "run_times": {"this_property": ["Our DFT code, r²SCAN single point (12 atoms, 72 k-points): 8 s on 4 vCPUs (Intel Xeon Platinum 8488C).", "Our DFT code, HSE06 single point with band energies (12 atoms, 72 k-points, bands at 1 k-point): 50 s on 16 vCPUs (Intel Xeon).", "Our DFT code, r²SCAN single point with band energies (12 atoms, 160 k-points, bands at 4 k-points): 12 s on 4 vCPUs (Intel Xeon).", "Our DFT code, r²SCAN DFPT Γ-point phonons, permittivity and Born charges with their ground state (12 atoms, 108 k-points, further k-points of its own for the field's response): 76 s on 4 vCPUs (AMD EPYC).", "pydefect, finite-size charge corrections, 15 runs: 2 to 3 s each on 4 vCPUs, summing to 38 s.", "Its runs, timed or not, include those on the perfect crystal, and the semilocal search for the defect's structures."]}}